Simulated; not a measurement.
{"material": "amorphous SiO₂/largely crystalline HfO₂ with an oxide layer of 50% Sc and 50% V", "family": "dipole layers between amorphous silica and largely crystalline hafnia", "design": {"dopant": "Sc", "codopant": "V", "share": 50}, "added_cations_1e14_per_cm2": {"Sc": 3.63, "V": 3.63}, "method": "Learned potentials made this structure. NEP89 quenched the two films, and PET-MAD relaxed them, and then, with every mass set to 25 u, melted the middle of the stack at 5000 K, held it at 3200 K for 4.5 ps, cooled it to 1400 K in 9 ps and then to 100 K, and relaxed it. r²SCAN at 500 eV (PAW, Γ point, dipole correction) then relaxed it for up to 12 steps, towards 0.12 eV/Å. Atoms tagged 0 stayed where the potentials put them, and those tagged 2 moved as one body. The undoped stacks' and crystalline oxides' values were calculated beforehand in the DFT code, with the same PAW files. A threshold shift is the vacuum step of a blank, which is the same stack with a layer of HfO₂, less this stack's.", "check_against_measurements": "This method missed its check: for six elements, differences between mean shifts were 0.32 V off, where 0.25 was allowed and predicting no change gives 0.44. That supports a large change's direction, and not its size. The other quantities are unchecked. Measured with Sc alone, in other stacks: −0.05 V for a whole film of its oxide, with fixed charge taken out (Adachi et al., ECS Transactions 11(4), 157, 2007). No measured shift was compared for V.", "limits": "There is no silicon channel, gate metal or fixed charge, and the layer was put at the interface by hand. The potentials have no explicit long-range electrostatics. PET-MAD's energies favour large dipoles more than r²SCAN's do, so it probably exaggerates differences between layers. The slab's free faces can set its gap. The melt's height is fixed by an assumed volume for each oxide, which the added thickness mostly repeats.", "note": "This is one small glass. Its step scatters from glass to glass by 0.6 to 1.2 V, depending on the layer, so only the mean of many is a prediction. A state's shares are as the DFT code divides it among the atoms, and another division would give other shares.", "zero_of_the_shifts": "The blank only adds HfO₂ to HfO₂, which should shift nothing, yet its vacuum step lies 0.26 ± 0.05 V from that of the stack with no layer, for an unknown cause. So the zero of these shifts is unsure by about that much, and those from the blank were mostly more negative than the measured ones. This layer's mean shift is negative from the blank and positive from the stack with no layer, so the calculation doesn't show which way it moves a threshold.", "threshold_shift_of_all_cells_V": {"mean": -0.174, "standard_error": 0.071, "cells": 126, "mean_from_the_stack_with_no_layer": 0.092}, "r2SCAN": {"vacuum_step_hafnia_less_silica_eV": 0.892, "slab_gap_eV": 0.878, "highest_filled_state_shares": {"O": 0.95, "Si": 0.0, "Hf": 0.05, "Sc": 0.0, "V": 0.0}, "lowest_empty_state_shares": {"O": 0.29, "Si": 0.01, "Hf": 0.0, "Sc": 0.01, "V": 0.69}, "threshold_shift_V": -2.243, "largest_force_left_eV_per_angstrom": 0.107, "dopants": {"Sc": {"effective_coordination_number": 4.5, "oxygen_bond_angstrom": 2.027, "share_of_its_oxygens_on_Si": 0.12, "share_of_its_oxygens_on_Hf": 0.5}, "V": {"effective_coordination_number": 3.57, "oxygen_bond_angstrom": 1.699, "share_of_its_oxygens_on_Si": 0.0, "share_of_its_oxygens_on_Hf": 0.53}}, "Si_O_Si_bridges": 47, "oxygens_on_one_Si": 2, "O_O_bonds": 0}, "structure_from_the_learned_potentials": {"cell_angstrom": [10.5, 10.5, 29.0], "elements": "O O O O Si O O Si O Si O Si O O O O O Si Si O O Si Si Si O Si O O O Si O O O Si Si O O O Si O Si O O Si O Si O O Si O O O O O Si O O O O O O Si O Si Si O O O Si O O Si O O Hf O O O O O Hf O Hf Hf O O O Hf Hf O Hf Hf O O Hf Hf O O O O O O O O O Hf O O Hf Hf O O O O O O O Hf O O O Hf Hf Hf O Hf Hf O O O Hf O O O Hf O O O Hf O Hf O Hf O O Sc O O O O V Sc O O O Sc O O O V O O O O Sc V O V", "tags": "111010101100111010101010011111110101000001110000000000011001110011110001112212122212112122222111111122121221212212112121112111222212211221112122111111111111111111111111", "positions_angstrom": [[1.088, 6.838, 9.301], [7.616, 8.062, 9.677], [9.745, 2.256, 11.918], [5.884, 2.443, 5.372], [0.645, 1.685, 11.346], [0.564, 1.267, 5.287], [7.075, 1.723, 11.833], [8.22, 1.629, 8.172], [8.816, 5.888, 9.082], [3.712, 5.45, 10.294], [4.979, 0.571, 7.137], [3.121, 4.092, 7.555], [4.068, 9.992, 16.972], [0.396, 9.35, 9.545], [3.878, 6.992, 13.442], [8.508, 2.124, 5.132], [8.977, 9.277, 11.467], [9.2, 8.319, 5.749], [1.454, 8.355, 8.835], [8.0, 7.351, 5.143], [5.669, 0.988, 9.683], [5.835, 0.018, 8.39], [7.935, 8.025, 11.294], [1.862, 1.843, 8.649], [3.276, 1.653, 5.503], [4.327, 7.896, 8.89], [8.494, 1.945, 9.686], [3.151, 5.001, 8.883], [0.066, 5.144, 10.968], [0.961, 6.479, 10.849], [8.093, 4.102, 11.043], [0.705, 7.878, 11.635], [7.012, 6.582, 7.42], [8.976, 5.37, 10.607], [3.934, 6.487, 6.042], [2.966, 8.648, 9.366], [9.583, 1.3, 7.369], [5.411, 6.386, 5.347], [4.66, 1.943, 6.322], [0.157, 7.94, 5.1], [6.974, 6.236, 5.819], [0.753, 0.118, 11.806], [3.16, 2.055, 9.623], [8.321, 2.497, 11.173], [1.915, 0.639, 7.558], [9.534, 1.0, 5.765], [1.792, 3.168, 7.687], [2.84, 7.321, 5.182], [8.152, 7.243, 8.38], [7.395, 0.229, 7.984], [2.162, 9.77, 5.297], [4.149, 7.168, 7.483], [7.429, 4.682, 5.501], [3.195, 5.057, 6.267], [1.643, 8.293, 5.68], [4.471, 1.8, 11.933], [4.651, 6.75, 10.06], [9.048, 9.944, 5.498], [7.467, 2.858, 7.414], [5.458, 9.982, 11.763], [2.468, 5.948, 11.335], [5.717, 0.966, 11.309], [4.41, 3.12, 7.411], [1.981, 0.748, 5.912], [3.394, 2.639, 11.13], [0.655, 1.732, 9.715], [5.457, 9.002, 8.714], [1.929, 2.565, 11.855], [7.337, 3.072, 5.806], [9.196, 7.953, 7.352], [1.437, 8.235, 7.276], [0.063, 9.313, 11.151], [2.018, 3.349, 18.125], [0.552, 8.552, 20.186], [2.262, 0.535, 23.472], [0.51, 6.934, 23.896], [7.476, 7.924, 16.534], [2.266, 9.782, 21.888], [8.94, 0.953, 18.7], [5.763, 9.789, 21.884], [9.261, 0.536, 23.47], [5.762, 7.262, 22.085], [9.342, 9.806, 19.791], [5.762, 0.539, 23.469], [9.267, 5.945, 17.956], [9.403, 8.389, 14.254], [5.762, 2.012, 22.079], [9.239, 4.506, 16.413], [7.513, 8.376, 22.368], [7.513, 4.493, 23.841], [5.762, 5.788, 23.473], [0.514, 3.121, 22.37], [4.013, 4.493, 23.845], [4.379, 7.001, 16.485], [7.569, 7.367, 18.553], [0.432, 2.034, 18.66], [2.218, 6.199, 18.199], [4.219, 5.904, 19.588], [1.152, 6.466, 13.747], [6.321, 5.551, 17.776], [0.512, 4.491, 23.841], [9.263, 7.257, 22.075], [9.458, 3.419, 18.223], [7.515, 6.936, 23.895], [6.336, 0.725, 17.406], [7.513, 3.126, 22.367], [2.262, 7.254, 22.082], [0.538, 3.352, 20.263], [4.011, 8.374, 22.372], [9.246, 4.752, 19.819], [7.513, 9.744, 23.843], [0.511, 9.741, 23.839], [7.518, 5.853, 19.968], [2.262, 2.004, 22.081], [3.305, 0.941, 19.139], [3.684, 8.553, 20.201], [4.01, 6.934, 23.9], [5.735, 4.55, 19.744], [9.264, 2.007, 22.081], [7.579, 3.283, 20.069], [3.962, 3.532, 20.295], [2.328, 4.687, 19.691], [4.012, 3.125, 22.37], [3.838, 7.536, 18.461], [6.25, 5.815, 14.926], [2.262, 9.941, 19.853], [2.262, 5.785, 23.474], [5.762, 4.54, 21.886], [4.012, 1.684, 23.896], [4.014, 9.743, 23.845], [4.437, 1.511, 17.685], [7.511, 1.686, 23.894], [9.26, 9.785, 21.885], [0.577, 0.599, 20.027], [7.544, 2.278, 18.09], [9.263, 4.534, 21.884], [0.512, 1.683, 23.899], [0.445, 3.888, 15.8], [0.493, 7.284, 18.449], [7.806, 3.182, 16.344], [9.262, 5.787, 23.468], [0.456, 5.862, 19.929], [0.513, 8.371, 22.367], [2.265, 4.533, 21.889], [9.342, 8.52, 18.27], [5.978, 9.324, 16.685], [5.751, 8.243, 18.4], [2.065, 8.856, 18.035], [4.123, 4.128, 11.099], [8.698, 6.623, 11.57], [5.319, 5.587, 16.326], [7.436, 7.486, 14.65], [7.741, 8.626, 20.21], [5.981, 8.996, 14.702], [1.975, 9.649, 15.136], [5.103, 8.639, 13.07], [6.826, 7.88, 12.444], [4.274, 4.24, 16.381], [0.93, 0.688, 17.187], [2.3, 10.31, 16.54], [2.933, 4.472, 14.091], [0.45, 7.334, 16.297], [9.033, 5.957, 14.92], [5.644, 2.975, 18.41], [2.366, 3.522, 16.079], [2.676, 5.864, 13.298], [3.094, 1.625, 16.165], [10.321, 7.128, 14.791]]}, "structure_after_r2SCAN": {"cell_angstrom": [10.5, 10.5, 29.0], "elements": "O O O O Si O O Si O Si O Si O O O O O Si Si O O Si Si Si O Si O O O Si O O O Si Si O O O Si O Si O O Si O Si O O Si O O O O O Si O O O O O O Si O Si Si O O O Si O O Si O O Hf O O O O O Hf O Hf Hf O O O Hf Hf O Hf Hf O O Hf Hf O O O O O O O O O Hf O O Hf Hf O O O O O O O Hf O O O Hf Hf Hf O Hf Hf O O O Hf O O O Hf O O O Hf O Hf O Hf O O Sc O O O O V Sc O O O Sc O O O V O O O O Sc V O V", "tags": "111010101100111010101010011111110101000001110000000000011001110011110001112212122212112122222111111122121221212212112121112111222212211221112122111111111111111111111111", "positions_angstrom": [[1.242, 6.841, 9.349], [7.662, 8.046, 9.713], [9.77, 2.221, 11.91], [5.884, 2.443, 5.372], [0.69, 1.69, 11.353], [0.564, 1.267, 5.287], [7.071, 1.829, 11.815], [8.22, 1.629, 8.172], [8.886, 5.901, 9.044], [3.782, 5.419, 10.287], [4.979, 0.571, 7.137], [3.121, 4.092, 7.555], [4.667, 10.192, 17.21], [0.495, 9.337, 9.565], [4.308, 7.024, 13.441], [8.508, 2.124, 5.132], [9.11, 9.286, 11.461], [9.2, 8.319, 5.749], [1.543, 8.353, 8.841], [8.0, 7.351, 5.143], [5.664, 0.916, 9.724], [5.835, 0.018, 8.39], [8.066, 8.034, 11.329], [1.862, 1.843, 8.649], [3.276, 1.653, 5.503], [4.395, 7.883, 8.887], [8.494, 1.951, 9.68], [3.159, 4.977, 8.896], [0.202, 5.147, 10.937], [1.111, 6.483, 10.904], [8.219, 4.136, 11.007], [0.851, 7.884, 11.679], [7.012, 6.582, 7.42], [9.114, 5.393, 10.57], [3.934, 6.487, 6.042], [3.058, 8.686, 9.337], [9.583, 1.3, 7.369], [5.411, 6.386, 5.347], [4.66, 1.943, 6.322], [0.157, 7.94, 5.1], [6.974, 6.236, 5.819], [0.876, 0.132, 11.806], [3.174, 2.03, 9.602], [8.36, 2.529, 11.166], [1.915, 0.639, 7.558], [9.534, 1.0, 5.765], [1.792, 3.168, 7.687], [2.84, 7.321, 5.182], [8.152, 7.243, 8.38], [7.395, 0.229, 7.984], [2.162, 9.77, 5.297], [4.149, 7.168, 7.483], [7.429, 4.682, 5.501], [3.195, 5.057, 6.267], [1.643, 8.293, 5.68], [4.454, 1.718, 11.919], [4.728, 6.708, 10.008], [9.048, 9.944, 5.498], [7.467, 2.858, 7.414], [5.665, 9.989, 11.914], [2.619, 5.951, 11.399], [5.767, 0.949, 11.356], [4.41, 3.12, 7.411], [1.981, 0.748, 5.912], [3.43, 2.612, 11.109], [0.662, 1.738, 9.716], [5.531, 8.973, 8.657], [1.962, 2.606, 11.824], [7.337, 3.072, 5.806], [9.196, 7.953, 7.352], [1.437, 8.235, 7.276], [0.194, 9.309, 11.179], [2.612, 3.545, 18.42], [1.158, 8.728, 20.461], [2.868, 0.712, 23.767], [1.116, 7.11, 24.191], [8.062, 8.12, 16.758], [2.872, 9.958, 22.183], [9.549, 1.145, 19.003], [6.369, 9.966, 22.179], [9.867, 0.713, 23.765], [6.369, 7.439, 22.38], [9.948, 9.982, 20.086], [6.368, 0.715, 23.764], [9.87, 6.146, 18.23], [9.941, 8.572, 14.458], [6.368, 2.189, 22.374], [9.828, 4.692, 16.711], [8.119, 8.552, 22.663], [8.119, 4.67, 24.136], [6.368, 5.965, 23.768], [1.12, 3.298, 22.665], [4.62, 4.669, 24.14], [4.987, 7.28, 16.729], [8.17, 7.573, 18.823], [1.013, 2.222, 18.976], [2.823, 6.394, 18.482], [4.829, 6.072, 19.86], [1.61, 6.65, 13.912], [6.887, 5.749, 17.992], [1.118, 4.668, 24.136], [9.869, 7.434, 22.37], [10.052, 3.62, 18.515], [8.121, 7.112, 24.19], [6.956, 0.892, 17.675], [8.119, 3.302, 22.662], [2.868, 7.431, 22.377], [1.144, 3.538, 20.552], [4.617, 8.55, 22.667], [9.835, 4.947, 20.118], [8.119, 9.92, 24.138], [1.117, 9.918, 24.134], [8.1, 6.04, 20.21], [2.868, 2.181, 22.375], [3.911, 1.089, 19.418], [4.285, 8.716, 20.478], [4.616, 7.111, 24.195], [6.329, 4.71, 20.037], [9.87, 2.184, 22.375], [8.168, 3.468, 20.345], [4.564, 3.704, 20.573], [2.935, 4.872, 19.99], [4.618, 3.301, 22.665], [4.456, 7.715, 18.755], [6.809, 6.031, 15.131], [2.86, 10.107, 20.159], [2.868, 5.961, 23.768], [6.368, 4.717, 22.181], [4.618, 1.861, 24.191], [4.62, 9.919, 24.14], [5.051, 1.671, 17.98], [8.117, 1.862, 24.188], [9.866, 9.962, 22.18], [1.186, 0.775, 20.304], [8.142, 2.452, 18.361], [9.869, 4.711, 22.179], [1.118, 1.859, 24.194], [1.03, 4.105, 16.073], [1.091, 7.468, 18.724], [8.421, 3.349, 16.613], [9.868, 5.964, 23.762], [1.046, 6.049, 20.202], [1.119, 8.547, 22.662], [2.871, 4.71, 22.184], [9.946, 8.722, 18.538], [6.556, 9.502, 16.923], [6.358, 8.45, 18.656], [2.676, 9.061, 18.302], [4.213, 4.075, 11.047], [8.868, 6.646, 11.53], [5.892, 5.839, 16.551], [7.984, 7.684, 14.883], [8.345, 8.804, 20.482], [6.52, 9.154, 14.905], [2.568, 9.858, 15.421], [5.484, 8.739, 13.382], [7.092, 7.918, 12.581], [4.797, 4.534, 16.547], [1.545, 0.913, 17.461], [2.891, 10.497, 16.842], [3.331, 4.571, 14.176], [1.034, 7.558, 16.535], [9.592, 6.156, 15.21], [6.24, 3.172, 18.647], [2.939, 3.714, 16.407], [3.051, 5.945, 13.375], [3.716, 1.842, 16.474], [10.858, 7.328, 15.052]]}, "run_times": ["melt and quench of 2 cells with the learned potential PET-MAD, 64 runs (168 atoms): 1,994 to 5,073 s each on 4 vCPUs (AMD EPYC, Intel Xeon).", "r²SCAN relaxation, 128 runs (168 atoms): 128 to 999 s each on 16 vCPUs (AMD EPYC, Intel Xeon).", "HSE06 single point, 4 runs (168 atoms): 721 to 1,553 s each on 16 vCPUs (AMD EPYC, Intel Xeon)."]}